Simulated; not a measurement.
{"formula": "Gd2RhAu", "space_group": "Amm2", "property": "relaxed structure and formation energy", "method": {"name": "r²SCAN", "program": "our DFT code", "known_error": "On alloys and other crystals with few anions or none in our tests, it missed measured formation enthalpies by 0.05 eV per atom and volumes by 1.5% on average. Its competing phases and elements may have used any of our builds. Put on one zero, their energies agreed within 0.13 meV per atom in nine of ten, but about one magnetic run in fifty ended in another state."}, "notes": ["A learned potential took the relaxation's first steps, and DFT finished it. No distortion of lower symmetry was looked for, except any that an order of spins or orbitals brings, so the crystal may be unstable against one.", "The values with spin–orbit coupling rest on a further run, with no atom moved and the spins started along c. All the others leave it out. In our tests on six compounds, our DFT code and VASP differed by 0.01 eV per atom on average in the coupling's effect on the formation energy.", "The hull is built from a list of measured and predicted phases of these elements, in the same method. Most of those were relaxed by a learned potential and then loosely by DFT, which in a few left the potential's cell as it was.", "In our tests the cohesive energies of 22 transition metals missed by 0.4 eV per atom on average, and a compound carries its elements' errors in proportion.", "The states at the Fermi level are averaged over about 0.1 eV.", "A label such as Gd1 counts that element's sites, in the structure's order.", "The formation energy is relative to ferromagnetic hcp Gd, fcc Rh and fcc Au.", "r²SCAN can choose the wrong magnetic order in a metal."], "structure": {"cell": {"a": 4.444, "b": 3.863, "c": 10.706}, "sites": [["Gd", "2a", 0, 0, 0], ["Gd", "2b", 0.5, 0, 0.282], ["Rh", "2a", 0, 0, 0.7378], ["Au", "2b", 0.5, 0, 0.5632]], "relaxed_in": "r²SCAN", "before_relaxation": {"source": "a calculated one from the Open Quantum Materials Database", "space_group": "Amm2", "cell": {"a": 4.541, "b": 3.821, "c": 10.652}, "sites": [["Gd", "2a", 0, 0, 0], ["Gd", "2b", 0.5, 0, 0.2798], ["Rh", "2a", 0, 0, 0.735], ["Au", "2b", 0.5, 0, 0.5602]]}}, "values": {"formation_energy_eV_per_atom": -0.83, "energy_above_hull_meV_per_atom": 8, "cohesive_energy_eV_per_atom": 5.06, "band_gap_eV": 0.0, "states_at_fermi_level_per_eV_per_atom": 0.62, "unenhanced_sommerfeld_coefficient_mJ_per_K2_per_mol_of_atoms": 1.46, "density_g_per_cm3": 11.1, "volume_Å3_per_atom": 22.97, "magnetic_order": "ferromagnetic", "kind_of_order_is_decided_in_this_method": true, "net_moment_μB_per_formula_unit": 14.78, "formation_energy_with_spin_orbit_eV_per_atom": -0.848, "band_gap_with_spin_orbit_eV": 0.0, "states_at_fermi_level_with_spin_orbit_per_eV_per_atom": 0.63, "dimensions_of_bonding": 3, "is_polar": true, "nearest_neighbours_Å": {"Gd–Rh": 2.81, "Rh–Au": 2.9}, "neighbours": {"Gd1": "3 Rh (1 at 2.81 and 2 at 3.20 Å), 4 Au at 3.02 Å and 8 Gd (2 at 3.75, 4 at 3.76 and 2 at 3.86 Å)", "Gd2": "4 Rh at 2.98 Å, 3 Au (1 at 3.01 and 2 at 3.04 Å) and 8 Gd (2 at 3.75, 4 at 3.76 and 2 at 3.86 Å)", "Rh": "7 Gd (1 at 2.81, 4 at 2.98 and 2 at 3.20 Å) and 2 Au at 2.90 Å", "Au": "2 Rh at 2.90 Å and 7 Gd (1 at 3.01, 4 at 3.02 and 2 at 3.04 Å)"}, "shortest_distances_of_other_pairs_Å": {"Rh–Rh": 3.86, "Au–Au": 3.86}, "lowest_mixture_of_other_formulas": [{"formula": "Gd4Rh3Au", "space_group": "Imm2", "share_of_atoms": 0.5, "formation_energy_eV_per_atom": -0.807, "structure_is_by_analogy": true}, {"formula": "Gd4RhAu3", "space_group": "Pmm2", "share_of_atoms": 0.5, "formation_energy_eV_per_atom": -0.862, "structure_is_by_analogy": true}], "energy_above_that_mixture_meV_per_atom": 4}, "notes_on_the_results": {"notes": ["The crystal lies 8 meV per atom above another structure of this formula, one built by analogy with a form of La₂RhAu, in space group P2_1/m. That structure has a formation energy of −0.838 eV per atom and 23.1 Å³ per atom, and is listed with 8 atoms in its primitive cell. On its own mesh of k-points, that structure's gap is zero in r²SCAN.", "The relaxed crystal is itself among the listed phases, one from OQMD."]}, "run_times": {"relaxation_and_ground_state": ["The learned potential PET-OMat, first guess at the structure, which DFT may not use (4 atoms): 7 s on 4 vCPUs (Intel Xeon).", "Our DFT code, r²SCAN single point, 8 runs (spin-polarised): from 10 s (4 atoms, 120 k-points) to 55 s (8 atoms, 240 k-points, light settings) on 4 vCPUs (Intel Xeon), summing to 3.7 min.", "Our DFT code, r²SCAN single point, 7 runs (spin-polarised): from 25 s (8 atoms, 240 k-points, light settings) to 53 s (8 atoms, 270 k-points, light settings) on 16 vCPUs, summing to 3.8 min.", "Our DFT code, r²SCAN relaxation, 2 runs (4 atoms, spin-polarised, 6 steps): 47 s (420 k-points) and 8.3 min (2,352 k-points) on 4 vCPUs (Intel Xeon).", "Our DFT code, r²SCAN relaxation, 2 runs (spin-polarised): 14 s (8 atoms, 210 k-points, 5 steps) and 47 s (4 atoms, 2,560 k-points, 6 steps) on 16 vCPUs (AMD EPYC).", "Our DFT code, r²SCAN single point with band energies (4 atoms, 2,560 k-points, bands at 369 k-points, spin-polarised): 23 s on 16 vCPUs (AMD EPYC).", "Our DFT code, r²SCAN single point with density of states (4 atoms, 1,755 k-points, spin-polarised): 16 s on 16 vCPUs (AMD EPYC).", "Our DFT code, r²SCAN+SOC single point with density of states (4 atoms, 1,755 k-points): 39 s on 16 vCPUs (AMD EPYC).", "Together these used 2.5 vCPU-hours."]}}